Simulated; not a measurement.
{"title": "Ga(CH₃)₂* + H* → GaCH₃* + CH₄(g), at the two atoms of one dimer (Si–Ga(CH₃)₂ and Si–H) on otherwise H-covered Si(001)-2×1", "sort": "elimination from an adsorbed fragment", "process": "epitaxy on Si from the vapour, or its doping, pretreatment or contamination", "equation": "Ga(CH₃)₂* + H* → GaCH₃* + CH₄(g)", "surface": "H-covered Si(001)-2×1: rows of dimers, eight to a cell. Each dangling bond bears H, except at the reacting site. The site is the two atoms of one dimer (Si and Si), of which the first bears Ga(CH₃)₂ and the second H. In the equation, * marks a group on the surface.", "series": [{"series": "elimination from an adsorbed fragment, as the reaction changes (crystal: Si; face: (001)-2×1; cover of the other sites: H; site: the two atoms of one dimer)", "what_changes": "the reaction", "here": "Ga(CH₃)₂* + H* → GaCH₃* + CH₄(g), at the two atoms of one dimer (Si–Ga(CH₃)₂ and Si–H)"}, {"series": "elimination from an adsorbed fragment, as the crystal changes (reaction: Ga(CH₃)₂* + H* → GaCH₃* + CH₄(g); face: (001)-2×1; cover of the other sites: H; site: the two atoms of one dimer)", "what_changes": "the crystal", "here": "Si, at the two atoms of one dimer (Si–Ga(CH₃)₂ and Si–H)"}, {"series": "elimination from an adsorbed fragment, as the face changes (reaction: Ga(CH₃)₂* + H* → GaCH₃* + CH₄(g); crystal: Si; cover of the other sites: H)", "what_changes": "the face", "here": "(001)-2×1, at the two atoms of one dimer (Si–Ga(CH₃)₂ and Si–H)"}, {"series": "elimination from an adsorbed fragment, as the site changes (reaction: Ga(CH₃)₂* + H* → GaCH₃* + CH₄(g); crystal: Si; face: (001)-2×1; cover of the other sites: H)", "what_changes": "the site", "here": "at the two atoms of one dimer (Si–Ga(CH₃)₂ and Si–H)"}, {"series": "elimination from an adsorbed fragment, as the site's atoms change (reaction: Ga(CH₃)₂* + H* → GaCH₃* + CH₄(g); crystal: Si; face: (001)-2×1; cover of the other sites: H; site: the two atoms of one dimer)", "what_changes": "the site's atoms", "here": "at the two atoms of one dimer (Si–Ga(CH₃)₂ and Si–H)"}], "method": {"slab": "The slab has 7 atomic layers, and was built at the bulk's r²SCAN+rVV10 lattice constants. Its lowest two layers are held, as is the underside's ending of H. The top's reconstruction and cover were chosen, and weren't tested against others. For this record DFT relaxed all but the 64 held atoms of the slab's 168 (GaSi₁₁₂C₂H₅₃), in a periodic cell of 15.37 by 15.37 Å at 90° (2.36 nm²) that is 27.5 Å high. Any DFT that went into making the slab beforehand, as for its lattice constants, was done in our DFT code, another plane-wave PAW code.", "dft": "Plane-wave PAW DFT in VASP 6.6.1, with a cutoff of 500 eV, the single k-point (0.25, 0.25), Gaussian smearing of 0.02 eV and a dipole correction. Each gas is one molecule in a box, at the same cutoff. The PAW datasets are VASP's C_GW_new, Ga_d, H_GW and Si, whose projectors are applied in real space on slabs. Structures were converged on r²SCAN+rVV10's own forces, to 0.03 eV/Å unless a doubt says otherwise, by our optimiser, in which a learned potential only chooses the next point. Each energy is then a single point from a fresh start, with its total moment held at a whole number. Where a closed shell on a slab had orbitals that polarise easily, or a narrow gap, a start with opposed moments was tried too, and a triplet if that won, if the gap was narrow or, in r²SCAN+rVV10, if one atom had filled and empty levels close together. A molecule with a small gap was tried at other total moments. Other methods began from r²SCAN+rVV10's moments, and on a slab kept an open shell's total. The lowest state is given, and that search can miss a lower one. The values in HSE06-D3(BJ), rev-vdW-DF2 and RPBE are such single points on r²SCAN+rVV10's structures, and not those methods' own minima or saddles. RPBE has no dispersion term, so can put a state that dispersion binds, as it does a large adsorbed molecule, far too high. Short launches in RPBE start each run, seed its spins, and print the charges of r²SCAN+rVV10's orbitals, which they then hold still. Their energies and forces, of which VASP can warn, aren't used.", "search": "Paths were searched with the potential PET-MAD (PET-MAD-S 1.6, learned from r²SCAN without spin), with D3(BJ) added. From 4 choices of reacting atoms it relaxed 105 poses with the bonds half made, tried to climb from 16 of them to saddles, and drove the bonds from 10 other starts, and found 26 paths, repeats included. The choices were of these sorts: the group's CH₃ leaves with the other site's H; the group's CH₃ leaves with the other site's H, and its Ga atom bonds to that site. 4 of the lowest paths were then tried in DFT. The record gives one that runs downhill from the gas if there is one, and otherwise the lowest, preferring those without side reactions. Each saddle has a negative curvature in DFT, and was followed down on both sides. A lower path, or another reaction altogether, may exist.", "clusters": "A value “on a cluster” is the slab's in HSE06-D3(BJ), plus the named method's less HSE06-D3(BJ)'s on C2H15GaSi4, which is cut from each structure around the reacting atoms, with H on its 8 cut bonds. A gas is its own cluster. Those runs are PySCF's, all-electron and scalar-relativistic (X2C), with density fitting and no counterpoise correction. The functionals are in x2c-TZVPPall with added diffuse functions, and the VV10 and rVV10 terms are evaluated on densities that were converged without them. CCSD(T) is on restricted Hartree–Fock orbitals in x2c-TZVPPall, with a frozen core, and without the empty natural orbitals that MP2 and HSE06 hardly fill. MP2 adds those orbitals and the step to x2c-QZVPPall with diffuse functions, without extrapolating. Whatever the cluster leaves out, such as most of a molecule's binding by dispersion, stays the hybrid's. As a test of the cut, the change from r²SCAN+rVV10 to HSE06-D3(BJ) in the barrier differs by 0.02 eV between cluster and slab, or 1% of that value. In six other cases, ωB97M-V's values on a cluster lay a mean 0.07 eV (6%) from its values on the whole slab in our DFT code, mostly binding more, and 0.19 eV (25%) for one adsorption.", "zero_point_terms": "They are harmonic, from the vibrations of 14 atoms at and around the reacting bonds, with all the others held. Each is for r²SCAN+rVV10's own states, and needn't suit a method whose value is between others. DFT's are from central differences of 0.03 Å, which soften the turning of an X–H, so that a free H₂'s or HF's reads up to about 200i cm⁻¹. "}, "known_errors": ["This sort of step hasn't been checked against measurements. Where 17 of our saddles' energies from the gas were set against experiments, mostly for small molecules on silicon and metals, r²SCAN+rVV10 was off by 0.38 eV on average (70% of their mean size), and too low in 16. On the same structures the error was 0.30 eV (55%) in rev-vdW-DF2, 0.28 eV (51%) in RPBE. These checks, and any counts of repeated searches, are from calculations in our DFT code, another code. On our DFT code's structures for 81 cases, VASP's barriers and energies differed from that code's by a mean 0.016 eV in r²SCAN+rVV10 (1.4% of their mean size), by 0.009 eV or less in HSE06-D3(BJ) and RPBE (under 1%), and by 0.031 eV in rev-vdW-DF2 (3%). In the 38 quickest of 64 cases that were repeated whole, r²SCAN+rVV10's values differed by a median 0.013 eV (1%). But three of those searches ended with another path or site, and had values up to fourfold, or 1.5 eV, apart.", "In 94 random steps of this kind, a second search with two to four times the tries found a path more than 0.1 eV lower, or one with no barrier, in 6, where barriers averaged 1.0 eV. Six slower ones hadn't ended, and neither search can find a mechanism that wasn't among its routes.", "In our DFT code, a finer k-mesh moved barriers and reaction energies by under 0.01 eV on average (under 1%), and by 0.17 eV at most.", "Energies are electronic ones, extrapolated to no smearing, with no zero-point, thermal or entropy terms and no spin–orbit coupling. They hold for this slab and coverage, and the slab's size wasn't varied for this case."], "reacting_bonds": {"site_and_mechanism": "the group's CH₃ leaves with the other site's H, and its Ga atom bonds to that site", "bonds_to_form": ["C165–H159", "Ga160–Si12"], "bonds_to_break": ["Ga160–C165", "Si12–H159"]}, "outcome": "One saddle was found on the path.", "values": [{"quantity": "barrier", "definition": "The energy of the saddle less that of the surface before the step. The path itself starts 0.06 eV above the latter, and no barrier between those two was calculated.", "eV": {"r²SCAN+rVV10": 1.89, "CCSD(T) on a cluster": 2.25, "HSE06-D3(BJ)": 2.01, "rev-vdW-DF2": 1.84, "RPBE": 1.99, "ωB97M-V on a cluster": 2.31}, "agreement": "The slab's 3 methods with dispersion span 0.17 eV, or 9% of r²SCAN+rVV10's value.", "zero_point_term_to_add_eV": {"r²SCAN+rVV10": -0.04}}, {"quantity": "reverse barrier", "definition": "The energy of the saddle less that of the path's end.", "eV": {"r²SCAN+rVV10": 1.19, "CCSD(T) on a cluster": 1.36, "HSE06-D3(BJ)": 1.22, "rev-vdW-DF2": 1.17, "RPBE": 1.35, "ωB97M-V on a cluster": 1.37}, "agreement": "The slab's 3 methods with dispersion span 0.05 eV, or 4% of r²SCAN+rVV10's value.", "zero_point_term_to_add_eV": {"r²SCAN+rVV10": -0.11}}, {"quantity": "reaction energy", "definition": "The energy of the products apart less that of the surface before the step. It's negative where the step releases energy. The surface after was relaxed from this path's end, and may not be in its lowest form.", "eV": {"r²SCAN+rVV10": 0.9, "CCSD(T) on a cluster": 1.06, "HSE06-D3(BJ)": 0.98, "rev-vdW-DF2": 0.82, "RPBE": 0.48, "ωB97M-V on a cluster": 1.11}, "agreement": "The slab's 3 methods with dispersion agree on the sign, and span 0.16 eV, or 18% of r²SCAN+rVV10's value. RPBE, without dispersion, has the same sign as r²SCAN+rVV10.", "zero_point_term_to_add_eV": {"r²SCAN+rVV10": 0.04}}, {"quantity": "reaction energy before anything leaves", "definition": "The energy of the path's end less that of the surface before the step.", "eV": {"r²SCAN+rVV10": 0.7, "CCSD(T) on a cluster": 0.89, "HSE06-D3(BJ)": 0.8, "rev-vdW-DF2": 0.68, "RPBE": 0.64, "ωB97M-V on a cluster": 0.93}, "agreement": "The slab's 3 methods with dispersion agree on the sign, and span 0.12 eV, or 17% of r²SCAN+rVV10's value. RPBE, without dispersion, has the same sign as r²SCAN+rVV10.", "zero_point_term_to_add_eV": {"r²SCAN+rVV10": 0.07}}, {"quantity": "desorption energy of what leaves", "definition": "The energy of the products apart less that of the path's end. It includes the surface's relaxation afterwards, and no barrier to it was searched for.", "eV": {"r²SCAN+rVV10": 0.19, "CCSD(T) on a cluster": 0.17, "HSE06-D3(BJ)": 0.18, "rev-vdW-DF2": 0.15, "RPBE": -0.16, "ωB97M-V on a cluster": 0.17}, "agreement": "The slab's 3 methods with dispersion agree on the sign, and span 0.04 eV, or 21% of r²SCAN+rVV10's value. RPBE, without dispersion, has the opposite sign to r²SCAN+rVV10.", "zero_point_term_to_add_eV": {"r²SCAN+rVV10": -0.04}}], "rate_constants": {"about": "log₁₀ of rates in s⁻¹ over one saddle at one site, by harmonic transition-state theory. Each takes its method's energies, and r²SCAN+rVV10's quantum vibrations of the atoms that the zero-point terms cover, with those under 50 cm⁻¹ raised to that. The spread is that of the methods with dispersion. It isn't the whole error, since tunnelling, other paths, anharmonic motion and the other atoms' entropy are left out. None is given where a barrier is too low for the theory, or from a molecule that the method binds by under 3kT. They haven't been checked against measurements, and aren't rates of growth or etching.", "tables": [{"of": "From the surface before the step over the saddle.", "rates": [{"celsius": 400, "log10_per_second": {"r²SCAN+rVV10": -1.2, "CCSD(T) on a cluster": -3.9, "HSE06-D3(BJ)": -2.1, "rev-vdW-DF2": -0.8, "RPBE": -1.9, "ωB97M-V on a cluster": -4.3}, "spread_in_decades": 3.5}, {"celsius": 600, "log10_per_second": {"r²SCAN+rVV10": 2.0, "CCSD(T) on a cluster": -0.1, "HSE06-D3(BJ)": 1.3, "rev-vdW-DF2": 2.3, "RPBE": 1.4, "ωB97M-V on a cluster": -0.4}, "spread_in_decades": 2.7}, {"celsius": 800, "log10_per_second": {"r²SCAN+rVV10": 4.0, "CCSD(T) on a cluster": 2.3, "HSE06-D3(BJ)": 3.4, "rev-vdW-DF2": 4.2, "RPBE": 3.5, "ωB97M-V on a cluster": 2.1}, "spread_in_decades": 2.1}, {"celsius": 1000, "log10_per_second": {"r²SCAN+rVV10": 5.4, "CCSD(T) on a cluster": 4.0, "HSE06-D3(BJ)": 4.9, "rev-vdW-DF2": 5.6, "RPBE": 5.0, "ωB97M-V on a cluster": 3.7}, "spread_in_decades": 1.9}]}]}, "notes": ["HSE06-D3(BJ)'s exact exchange is on VASP's coarser grid (PRECFOCK = Fast). "], "states": {"about": "All of these are r²SCAN+rVV10's, unless a key names another method. An atom's number is its place in the cell, and a bonded neighbour is any atom within about 1.3 times the sum of the covalent radii, which at a saddle can be a mere contact. Energies count from the surface before the step, with any arriving gas far away. An imaginary wavenumber is from DFT's curvature along a direction that the optimiser's model gave, so its size is roughly a lower limit. Stiff vibrations are the harmonic ones above 1300 cm⁻¹, of the atoms around the reacting bonds alone. A slab's gap and edges are those of the whole thin slab at its k-points, surface states and underside included, so they aren't the material's own. Those points omit Γ, so they can overstate even the slab's gap, and serve only to compare states. Where a molecule has no bound empty level, its LUMO is a state of its box. The dipole is the whole cell's, and is positive where its positive end is on top. Bader's charges are left out where their basins were doubtful, and on a slab with covalent bonds between like atoms, where their signs can mislead. Hirshfeld's are on another scale, and are usually several times smaller. ", "in_order": [{"state": "the surface before the step", "is": "a minimum", "energy_eV": 0.0, "lengths_Å": {"C165–H159": 4.28, "Ga160–Si12": 4.04, "Ga160–C165": 1.96, "Si12–H159": 1.49}, "bonded_neighbours_Å": {"Si12": "H159 1.49, Si24 2.36, Si28 2.36, Si11 2.41", "H159": "Si12 1.49", "Ga160": "C165 1.96, C161 1.96, Si11 2.40", "C165": "H168 1.09, H166 1.09, H167 1.10, Ga160 1.96"}, "hirshfeld_charges_e": {"Si12": 0.07, "H159": -0.07, "Ga160": 0.38, "C165": -0.24}, "gap_eV": {"r²SCAN+rVV10": 1.97, "HSE06-D3(BJ)": 2.4}, "band_edges_from_the_vacuum_eV": {"r²SCAN+rVV10": {"highest_filled": -5.24, "lowest_empty": -3.27}, "HSE06-D3(BJ)": {"highest_filled": -5.49, "lowest_empty": -3.08}}, "dipole_e_Å": 0.39}, {"state": "the path's start", "is": "a minimum", "energy_eV": 0.06, "lengths_Å": {"C165–H159": 4.09, "Ga160–Si12": 3.56, "Ga160–C165": 1.96, "Si12–H159": 1.5}}, {"state": "the saddle", "is": "a saddle", "energy_eV": 1.89, "lengths_Å": {"C165–H159": 1.47, "Ga160–Si12": 2.69, "Ga160–C165": 2.19, "Si12–H159": 1.95}, "angles_deg": {"Ga160–C165–H159": 55, "Si12–H159–C165": 157, "C165–Ga160–Si12": 86, "H159–Si12–Ga160": 42}, "imaginary_wavenumber_per_cm": 1279, "bonded_neighbours_Å": {"Si12": "Si28 2.35, Si24 2.36, Si11 2.43, Ga160 2.69", "H159": "Ga160 1.80", "Ga160": "H159 1.80, C161 1.96, C165 2.19, Si11 2.34, Si12 2.69", "C165": "H168 1.09, H166 1.09, H167 1.10, Ga160 2.19"}, "hirshfeld_charges_e": {"Si12": -0.04, "H159": 0.0, "Ga160": 0.29, "C165": -0.17}, "gap_eV": {"r²SCAN+rVV10": 1.82, "HSE06-D3(BJ)": 2.23}, "dipole_e_Å": 0.61}, {"state": "the path's end", "is": "a minimum", "energy_eV": 0.7, "lengths_Å": {"C165–H159": 1.1, "Ga160–Si12": 2.39, "Ga160–C165": 2.99, "Si12–H159": 3.52}, "bonded_neighbours_Å": {"Si12": "Si28 2.35, Si24 2.35, Si11 2.47, Ga160 2.39", "H159": "C165 1.10", "Ga160": "C161 1.95, Si11 2.39, Si12 2.39", "C165": "H166 1.09, H168 1.09, H167 1.09, H159 1.10"}, "hirshfeld_charges_e": {"Si12": -0.07, "H159": 0.03, "Ga160": 0.28, "C165": -0.15}, "gap_eV": {"r²SCAN+rVV10": 1.82, "HSE06-D3(BJ)": 2.23}, "dipole_e_Å": 0.64}, {"state": "the surface after the step", "is": "a minimum", "lengths_Å": {"Ga160–Si12": 2.39}, "stiff_vibrations_per_cm": [1428, 1433, 3027, 3117, 3141], "bonded_neighbours_Å": {"Si12": "Si24 2.35, Si28 2.35, Si11 2.46, Ga160 2.39", "Ga160": "C161 1.95, Si12 2.39, Si11 2.39"}, "hirshfeld_charges_e": {"Si12": -0.07, "Ga160": 0.3}, "gap_eV": {"r²SCAN+rVV10": 1.64, "HSE06-D3(BJ)": 2.09}, "band_edges_from_the_vacuum_eV": {"r²SCAN+rVV10": {"highest_filled": -5.02, "lowest_empty": -3.38}, "HSE06-D3(BJ)": {"highest_filled": -5.24, "lowest_empty": -3.15}}, "dipole_e_Å": 0.54}, {"state": "the leaving gas", "is": "a molecule of CH₄", "lengths_Å": {"C165–H159": 1.09}, "bonded_neighbours_Å": {"H159": "C165 1.09", "C165": "H166 1.09, H159 1.09, H167 1.09, H168 1.09"}, "hirshfeld_charges_e": {"H159": 0.04, "C165": -0.16}, "homo_lumo_gap_eV": {"r²SCAN+rVV10": 9.67, "HSE06-D3(BJ)": 10.15}}]}, "structures": {"about": "Positions in Å of the reacting groups and the atoms that hold them, with the vacuum along +z. The slab is periodic in its plane, so two bonded atoms may be printed a cell apart. The minima and saddles are r²SCAN+rVV10's.", "the path's start": "Si11 8.37 7.69 15.03; Si12 10.79 7.69 14.96; Si24 11.41 5.76 13.76; Si28 11.41 9.62 13.76; H159 11.34 7.69 16.36; Ga160 8.22 7.70 17.43; C161 8.30 9.41 18.39; C165 8.23 6.00 18.40; H166 8.36 6.17 19.47; H167 7.29 5.46 18.23; H168 9.04 5.35 18.05", "the saddle": "Si11 8.42 7.68 14.90; Si12 10.85 7.71 15.03; Si24 11.41 5.78 13.79; Si28 11.42 9.61 13.78; H159 10.65 7.03 16.84; Ga160 9.15 8.00 17.10; C161 9.50 9.40 18.41; C165 10.09 6.19 17.92; H166 11.12 6.12 18.29; H167 9.46 6.31 18.81; H168 9.81 5.28 17.40", "the path's end": "Si11 8.37 7.69 14.95; Si12 10.85 7.69 14.96; Si24 11.42 5.75 13.77; Si28 11.43 9.62 13.75; H159 10.32 5.75 17.84; Ga160 9.60 8.00 16.97; C161 9.62 8.92 18.69; C165 9.52 5.46 18.54; H166 9.77 5.81 19.54; H167 8.55 5.85 18.23; H168 9.47 4.37 18.52"}, "run_times": ["relaxations with the learned potential PET-MAD and D3(BJ) (168 atoms): 51 s on 8 vCPUs (AMD EPYC).", "search for the step's paths with the learned potential PET-MAD and D3(BJ) (168 atoms): 2,151 s on 16 vCPUs (AMD EPYC).", "single points of a molecule or a capped cluster in HSE06-D3(BJ), ωB97M-V, r²SCAN+rVV10, in a triple-zeta basis, in PySCF, 5 runs (5 to 22 atoms): 12 to 201 s each on 8 vCPUs (AMD EPYC).", "CCSD(T) of a molecule or a capped cluster in a triple-zeta basis, with MP2 in a quadruple-zeta one, in PySCF, 4 runs (17 to 22 atoms): 222 to 578 s each on 16 vCPUs (AMD EPYC, Intel Xeon).", "CCSD(T) of a molecule or a capped cluster in a triple-zeta basis, with MP2 in a quadruple-zeta one, in PySCF (5 atoms): 9 s on 8 vCPUs (AMD EPYC)."]}